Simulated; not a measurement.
{"formula": "Ni3Si", "space_group": "Pm-3m", "property": "relaxed structure and ground state", "method": {"name": "OFR2", "program": "VASP 6.6.1", "in_general": "The crystal is relaxed with density functional theory in VASP, a plane-wave PAW code, using OFR2, a meta-GGA functional that takes the density's Laplacian in place of the orbitals' kinetic energy, with spin. DFT starts from a learned potential's guess (PET-MAD or PET-OMat) where that lies near the starting structure, and from the starting structure too where the guess goes far. A few collinear magnetic orders are tried wherever a moment survives, and the relaxation keeps the starting symmetry unless such an order lowers it. All this is at 0 K, for perfectly ordered crystals, without zero-point energy, spin–orbit coupling, a Hubbard U or long-range dispersion forces. VASP gives the energies, forces and stresses, and our own optimiser moves the atoms and the cell, with the stress corrected for the finite cutoff. In our tests 14 of 17 magnets with up to four atoms gave a result, for 4 to 38 core-hours each, and most larger ones hadn't after three hours on 16 CPUs. Its stress missed its energy's slope by enough to move the volumes of elemental H, Mn and Fe by 4 to 5%, and its forces on Zr were noisy by up to 0.08 eV/Å. Two elements that it doesn't take here converged in it to energies that seem too low by over 0.1 eV per atom, and a compound could do the same.", "caveats": ["In our tests this functional took one or more elements, which it isn't run on, to energies that seem too low by over 0.1 eV per atom. A compound could do the same."]}, "values": {"volume_Å3_per_atom": 10.36, "density_g_per_cm3": 8.18, "formation_energy_eV_per_atom": -0.449, "band_gap_eV": 0.0, "magnetic_order": "none"}, "structure": {"cell": {"a": 3.461}, "sites": [["Ni", "3c", 0, 0.5, 0.5], ["Si", "1a", 0, 0, 0]], "relaxed_in": "OFR2", "starting_structure": "a calculated one from the Materials Project", "before_relaxation": {"space_group": "Pm-3m", "cell": {"a": 3.464}, "sites": [["Ni", "3c", 0, 0.5, 0.5], ["Si", "1a", 0, 0, 0]]}}, "notes_on_the_results": {"notes": ["Relaxed Ni₃Si: space group Pm-3m, 4 atoms in the primitive cell, 10.36 Å³ per atom, 8.18 g/cm³", "Neighbours: Ni has 8 Ni at 2.45 Å and 4 Si at 2.45 Å [cuboctahedron]. Si has 12 Ni at 2.45 Å [cuboctahedron]. The shortest Si–Si distance is 3.46 Å.", "Formation energy: −0.449 eV per atom, from ferromagnetic fcc Ni (space group Fm-3m) and Si (space group Fd-3m).", "Magnetism: no moments. No lower state came from starting with parallel spins.", "Band gap (OFR2): none, so it is a metal. The density of states at the Fermi level, averaged over about 0.1 eV, is 0.51 per eV per atom."]}, "run_times": {"this_calculation": ["VASP, OFR2 single point, 4 runs (4 atoms, light settings): from 46 s (9×9×9 k-mesh) to 82 s (9×9×9 k-mesh, spin-polarised) on 4 vCPUs (AMD EPYC), summing to 4.5 min.", "The learned potential PET-OMat, finite-difference Hessian to precondition DFT's relaxation, 2 runs (4 atoms): 5 to 9 s each on 4 vCPUs (AMD EPYC).", "VASP, OFR2 relaxation (4 atoms, 500 k-points, 2 steps): 1.7 min on 4 vCPUs (AMD EPYC).", "VASP, OFR2 relaxation (4 atoms, 2,916 k-points, 3 steps): 1.8 min on 16 vCPUs (AMD EPYC).", "VASP, OFR2 single point with band energies (4 atoms, 11×11×11 k-mesh, bands at 118 k-points): 94 s on 4 vCPUs (AMD EPYC).", "Together these used 61 vCPU-minutes."]}}